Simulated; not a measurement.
{"formula": "AcI2F", "space_group": "R3m", "property": "spin–orbit splittings at the band edges", "method": {"name": "r²SCAN with spin–orbit coupling", "program": "dft", "known_error": "In our tests on 11 semiconductors with no atom heavier than tellurium, r²SCAN's split-off energies were typically 5% under the measured ones (in Carrier and Wei, arXiv:cond-mat/0403409), while its gaps are usually too narrow, and its spin splittings have had only one test against measurement (Sakano et al., arXiv:1205.3005)."}, "notes": ["The bands, and so the gap, were made self-consistent with spin–orbit coupling, with no atom moved.", "Coordinates of k are in the reciprocal axes of the conventional cell.", "The remaining notes are on the crystal's structure and ground state.", "The gap of a halide in r²SCAN+rVV10 is typically 25 to 35% too narrow, by our tests.", "With spin–orbit coupling a gap in r²SCAN+rVV10 is usually too narrow, so it needn't be nearer the real one than the gap without."], "values": {"r²SCAN_gap_without_the_coupling_eV": 3.8, "r²SCAN_gap_with_the_coupling_eV": 3.46, "valence_top_at": "Γ", "conduction_bottom_at": "zone-boundary point k = (0, 0, 1.5)", "valence_spin_splitting_meV": 0, "conduction_spin_splitting_meV": 0, "conduction_spin_splitting_coefficient_α_eV_Å": "under 0.05"}, "structure": {"cell": {"a": 4.422, "c": 23.801}, "sites": [["Ac", "3a", 0, 0, 0], ["I", "3a", 0, 0, 0.238], ["I", "3a", 0, 0, 0.4287], ["F", "3a", 0, 0, 0.6667]], "relaxed_in": "r²SCAN+rVV10", "starting_structure": "a calculated one from the Alexandria database"}, "ground_state": {"method": "r²SCAN+rVV10", "program": "dft", "energy_above_hull_meV_per_atom": 0, "magnetic_order": "none"}, "notes_on_the_results": {"notes": ["Without the coupling, the valence edge at Γ has three levels within 17 meV. With it, the second pair of levels there lies 1.7 meV lower than the first, and the third 502 meV lower. The closest fit to one threefold level has a split-off energy of 501 meV. That doesn't count as a value, since without the coupling another level lies 445 meV lower, and the coupling here may be strong enough to mingle the two.", "Without the coupling, the conduction edge isn't a threefold level that lies clear of the other bands, so it gets no split-off energy.", "Spins at the valence edge: the band's two branches lie within 1 meV of each other. At Γ the level is fourfold, or nearly, so no one linear coefficient describes it.", "Spins at the conduction edge: the band's two branches lie within 1 meV of each other. Near the zone-boundary point k = (0, 0, 1.5) they have no splitting that is linear in k, or one with a coefficient under 0.05 eV Å. The fit gives about 0.008, which is too small to be resolved here.", "The remaining notes are on the crystal's structure and ground state.", "The crystal's relaxation began in space group Cm with 4 atoms in the primitive cell, and ended within 0.03 Å of the higher symmetry of space group R3m."]}, "run_times": {"this_property": ["r²SCAN single point, 2 runs (4 atoms): 4 s (75 k-points) and 42 s (288 k-points) on 4 vCPUs.", "r²SCAN single point with band energies, 2 runs (4 atoms, 75 k-points): 16 s (bands at 10 k-points) and 20 s (bands at 132 k-points) on 4 vCPUs.", "r²SCAN+SOC single point with band energies (4 atoms, 75 k-points, with a search for the band edges over many further k-points): 66 s on 16 vCPUs (Intel Xeon).", "Together these used 23 vCPU-minutes."]}}